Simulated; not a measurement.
{"formula": "Fe2NbTe3", "space_group": "P2_1/m", "property": "plasma frequency and Fermi velocity", "method": {"name": "r²SCAN+rVV10", "program": "The DFT code and BoltzTraP2 26.3.1", "known_error": "In our tests on 28 metals, its plasma frequencies missed the measured ones by 13% in the median and were mostly too high, most of all in the magnets Fe and FeSn, at 1.7 and 2.6 times the measured."}, "notes": ["BoltzTraP2 interpolated the bands from 523 irreducible k-points. The sums over the Fermi surface are at 300 K, without spin–orbit coupling. The plasma frequency is Drude's, unscreened. All electrons are taken to have one mean free path λ, which isn't calculated. Correlations that make electrons heavier are left out.", "These are the figures of the magnetic order that is given, and can change much with that order.", "The remaining notes are on the crystal's structure and ground state.", "r²SCAN+rVV10 can give a metal moments that are too large, or that the real one lacks, and can choose the wrong order.", "r²SCAN puts the magnetic metals Cr, Fe and Co too low in energy beside many of their compounds, so this crystal's energy above the hull may be too high."], "caution": "The crystal's structure or ground state is in some doubt; see the notes after the results.", "values": {"plasma_frequency_eV": 1.59, "rms_fermi_velocity_1e5_m_per_s": 3.34, "resistivity_times_mean_free_path_1e-16_ohm_m2": 71.3, "lowest_plasma_frequency_eV": 0.61, "highest_plasma_frequency_eV": 2.49, "resistivity_times_mean_free_path_along_best_axis_1e-16_ohm_m2": 31.2, "resistivity_times_mean_free_path_along_worst_axis_1e-16_ohm_m2": 357, "spin_polarisation_of_current_percent": 12}, "structure": {"cell": {"a": 7.885, "b": 3.692, "c": 10.427, "beta": 107.5}, "sites": [["Fe", "2e", 0.0354, 0.25, 0.4404], ["Fe", "2e", 0.5891, 0.25, 0.0853], ["Nb", "2e", 0.2381, 0.25, 0.7101], ["Te", "2e", 0.5982, 0.25, 0.8349], ["Te", "2e", 0.7133, 0.25, 0.49], ["Te", "2e", 0.939, 0.25, 0.1734]], "relaxed_in": "r²SCAN+rVV10", "starting_structure": "a calculated one from the Alexandria database"}, "ground_state": {"method": "r²SCAN+rVV10", "program": "dft", "energy_above_hull_meV_per_atom": 21, "magnetic_order": "ferrimagnetic", "kind_of_order_is_decided_in_this_method": false}, "notes_on_the_results": {"notes": ["The plasma frequency is 2.49 eV along b, 1.00 at 7° from [101] and 0.61 at 10° from [10−1], with a root mean square of 1.59.", "The resistivity times λ is 31.2 × 10⁻¹⁶ Ω m² along b, 139 at 8° from [101] and 357 at 9° from [10−1], with a harmonic mean of 71.3.", "The mean plasma frequency is 1.19 eV for the majority spin and 1.05 eV for the minority spin, which add in squares. In these sums the two spins have 0.06 and 0.15 states per eV and atom, with root-mean-square velocities of 4.77 and 2.61 × 10⁵ m/s. With one relaxation time, the current's spin polarisation is 12%, in favour of the majority spin.", "The remaining notes are on the crystal's structure and ground state.", "The magnetic order is undecided, since the lowest states are too close to rank with confidence."]}, "run_times": {"this_property": ["r²SCAN+rVV10 single point with band energies, 5 runs (12 atoms, 336 k-points, spin-polarised): from 39 s (bands at 80 k-points) to 87 s (bands at 320 k-points) on 16 vCPUs (AMD EPYC), summing to 5.4 min.", "BoltzTraP2, band interpolation and Boltzmann transport, 3 runs (12 atoms, 9 bands): from 3 s (80 irreducible k-points) to 4 s (523 irreducible k-points) on 4 vCPUs (AMD EPYC), summing to 10 s.", "Together these used 87 vCPU-minutes."]}}